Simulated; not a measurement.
{"formula": "NiPd2Cu3", "space_group": "P-1", "property": "relaxed structure and formation energy", "method": {"name": "r²SCAN", "program": "dft", "known_error": "On magnetic metals in our tests, it missed measured formation enthalpies by 0.08 eV per atom and volumes by 2% on average. Its competing phases and elements may have used any of our builds. Put on one zero, their energies agreed within 0.13 meV per atom in nine of ten, but about one magnetic run in fifty ended in another state."}, "notes": ["A learned potential took the relaxation's first steps, and DFT finished it. No distortion of lower symmetry was looked for, except any that an order of spins or orbitals brings, so the crystal may be unstable against one.", "The hull is built from a list of measured and predicted phases of these elements, in the same method. Most of those were relaxed by a learned potential and then loosely by DFT, which in a few left the potential's cell as it was.", "In our tests the cohesive energies of 22 transition metals missed by 0.4 eV per atom on average, and a compound carries its elements' errors in proportion.", "The states at the Fermi level are averaged over about 0.1 eV.", "A label such as Pd1 counts that element's sites, in the structure's order.", "The formation energy is relative to ferromagnetic fcc Ni, fcc Pd (ferromagnetic in r²SCAN, unlike the real metal; the moments lower that metal by about 10 meV per Pd atom) and fcc Cu.", "Our list of phases has no other structure of this formula, so none was compared.", "r²SCAN can give a metal moments that are too large, or that the real one lacks, and can choose the wrong order."], "caution": "Some of these results are doubtful; see the notes after them.", "structure": {"cell": {"a": 4.448, "b": 4.54, "c": 7.758, "alpha": 91.46, "beta": 103.33, "gamma": 97.55}, "sites": [["Ni", "2i", 0.2509, 0.1274, 0.2897], ["Pd", "2i", 0.2494, 0.121, 0.6246], ["Pd", "2i", 0.2508, 0.6234, 0.1271], ["Cu", "2i", 0.2486, 0.1168, 0.961], ["Cu", "2i", 0.2492, 0.6325, 0.7898], ["Cu", "2i", 0.2514, 0.6156, 0.4607]], "relaxed_in": "r²SCAN", "before_relaxation": {"source": "a calculated one from the Alexandria database", "space_group": "P-1", "cell": {"a": 4.505, "b": 4.594, "c": 7.855, "alpha": 91.41, "beta": 103.62, "gamma": 97.84}, "sites": [["Ni", "2i", 0.2505, 0.1282, 0.2892], ["Pd", "2i", 0.2486, 0.1225, 0.6243], ["Pd", "2i", 0.2514, 0.6234, 0.1266], ["Cu", "2i", 0.2471, 0.1172, 0.9603], ["Cu", "2i", 0.2496, 0.6329, 0.7893], ["Cu", "2i", 0.252, 0.6175, 0.4603]]}}, "values": {"formation_energy_eV_per_atom": -0.03, "energy_above_hull_meV_per_atom": 68, "cohesive_energy_eV_per_atom": 4.12, "band_gap_eV": 0.0, "states_at_fermi_level_per_eV_per_atom": 0.59, "unenhanced_sommerfeld_coefficient_mJ_per_K2_per_mol_of_atoms": 1.39, "density_g_per_cm3": 10.17, "volume_Å3_per_atom": 12.57, "magnetic_order": "antiferromagnetic", "kind_of_order_is_decided_in_this_method": false, "net_moment_μB_per_formula_unit": 0.0, "dimensions_of_bonding": 3, "is_polar": false, "nearest_neighbours_Å": {"Cu–Cu": 2.53, "Ni–Cu": 2.55, "Ni–Pd": 2.58}, "neighbours": {"Ni": "7 Cu at 2.55 to 2.70 Å and 5 Pd at 2.58 to 2.61 Å [cuboctahedron]", "Pd1": "3 Ni (1 at 2.58, 1 at 2.59 and 1 at 2.60 Å), 7 Cu at 2.59 to 2.62 Å and 2 Pd at 2.67 and 2.69 Å [cuboctahedron]", "Pd2": "2 Ni at 2.58 and 2.61 Å, 8 Cu at 2.59 to 2.62 Å and 2 Pd at 2.69 and 2.71 Å [cuboctahedron]", "Cu1": "5 Cu at 2.53 to 2.72 Å, 2 Ni at 2.55 and 2.68 Å and 5 Pd (4 at 2.61 and 1 at 2.62 Å) [cuboctahedron]", "Cu2": "5 Cu at 2.54 to 2.72 Å, 2 Ni at 2.56 Å and 5 Pd (2 at 2.59, 1 at 2.60 and 2 at 2.62 Å) [cuboctahedron]", "Cu3": "4 Cu (1 at 2.53, 2 at 2.55 and 1 at 2.69 Å), 3 Ni (1 at 2.55, 1 at 2.69 and 1 at 2.70 Å) and 5 Pd at 2.59 to 2.62 Å [cuboctahedron]"}, "shortest_distances_of_other_pairs_Å": {"Ni–Ni": 3.8}, "lowest_mixture_of_other_formulas": [{"formula": "Pd3Cu4", "space_group": "R-3", "share_of_atoms": 0.7, "formation_energy_eV_per_atom": -0.121, "structure_is_from": "Alexandria"}, {"formula": "Ni", "share_of_atoms": 0.167}, {"formula": "PdCu3", "space_group": "P4/mmm", "share_of_atoms": 0.133, "formation_energy_eV_per_atom": -0.102, "structure_is_from": "the Materials Project"}], "energy_above_that_mixture_meV_per_atom": 68}, "notes_on_the_results": {"notes": ["The magnetic order is undecided, since the lowest states are too close to rank with confidence."]}, "run_times": {"relaxation_and_ground_state": ["The learned potential PET-OMat, first guess at the structure, which DFT may not use (12 atoms): 10 s on 4 vCPUs (AMD EPYC).", "r²SCAN single point (12 atoms, 75 k-points, spin-polarised): 62 s on 4 vCPUs (Intel Xeon).", "r²SCAN single point, 24 runs: from 22 s (12 atoms, 224 k-points, light settings) to 3.3 min (24 atoms, 336 k-points, spin-polarised) on 16 vCPUs (Intel Xeon), summing to 40 min.", "r²SCAN relaxation, 3 runs (spin-polarised): from 2.2 min (12 atoms, 270 k-points, 6 steps) to 7.3 min (24 atoms, 336 k-points, 5 steps) on 16 vCPUs (Intel Xeon), summing to 13 min.", "r²SCAN single point with band energies, 2 runs (24 atoms, 336 k-points, bands at 206 k-points, spin-polarised): 5.3 to 5.6 min each on 16 vCPUs (Intel Xeon).", "Together these used 17 vCPU-hours."]}}